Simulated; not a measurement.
{"formula": "RbCdSbBr6", "space_group": "P312", "property": "orbital make-up of the electronic states", "method": {"name": "r²SCAN+rVV10, with Löwdin's projections of the states", "program": "our DFT code", "known_error": "In our tests on 61 crystals, our DFT code and VASP agreed within 0.05 eV on a centre and 1 point on a share nine times in ten, but another choice of orbitals often changes a share by 10 to 60% of itself, and typically moves a centre by 0.1 eV, or by 0.3 for an early metal's d and 0.7 for a metal's p."}, "notes": ["Our DFT code projects the states on free atoms' orbitals, made orthogonal by Löwdin's method, and our own script averages over energy, so counts and shares are approximate.", "A shell's centre is the mean energy of the middle 80% of its filled states, over all its element's atoms, and its marks are the means around their 10% and 90% points. Its count includes its share of the bonds, so a formally empty shell has one too.", "In our tests against measurement (in arXiv:1505.05245 and arXiv:2007.11150), r²SCAN put the d states of Zn and Cd 1.6 to 3.2 eV too high.", "Energies are from the valence-band top, and states are counted down to −17 eV. A shell may have gaps between its marks, so its centre is a mean and needn't be a level. Weight in a distant band can pull a mark far out, and the centre too.", "The shares of the highest filled and the lowest empty state are means over any states that are degenerate with them. Those within 0.3 eV can differ, since a flatter band nearby can outweigh that state.", "The rest of the states lies in shells that aren't named, such as most elements' outer s, or in no orbital, as between the atoms. Most metals' empty p shells aren't projected on, so their neighbours' counts and shares take in part of that weight.", "These states are calculated without spin–orbit coupling, which would split Br 4p, Rb 4p and Sb 5p.", "The remaining notes are on the crystal's structure and ground state.", "The gap of a halide in r²SCAN+rVV10 is typically 25 to 35% too narrow, by our tests.", "With spin–orbit coupling a gap in r²SCAN+rVV10 is usually too narrow, so it needn't be nearer the real one than the gap without."], "structure": {"cell": {"a": 7.223, "c": 7.255}, "sites": [["Rb", "1a", 0, 0, 0], ["Cd", "1d", "1/3", "2/3", 0.5], ["Sb", "1f", "2/3", "1/3", 0.5], ["Br", "6l", 0.0042, 0.3768, 0.2754]], "relaxed_in": "r²SCAN+rVV10", "starting_structure": "a calculated one from the Alexandria database"}, "values": {"filled_shells": {"Rb 4p": {"electrons_per_atom": 6.0, "centre_eV": -9.61, "lower_mark_eV": -9.7, "upper_mark_eV": -9.6}, "Cd 4d": {"electrons_per_atom": 10.0, "centre_eV": -7.52, "lower_mark_eV": -7.6, "upper_mark_eV": -7.4}, "Sb 5s": {"electrons_per_atom": 2.0, "centre_eV": -7.35, "lower_mark_eV": -11.1, "upper_mark_eV": -0.1}, "Sb 5p": {"electrons_per_atom": 2.1, "centre_eV": null, "lower_mark_eV": null, "upper_mark_eV": -3.0}, "Br 4p": {"electrons_per_atom": 5.5, "centre_eV": -1.82, "lower_mark_eV": -3.7, "upper_mark_eV": -0.8}}, "shares_within_0.3_eV_of_the_valence_band_top_percent": {"Br 4p": 79, "Sb 5s": 19, "the rest": 1}, "shares_within_0.3_eV_of_the_conduction_band_bottom_percent": {"Sb 5p": 58, "Br 4p": 28, "the rest": 13}, "shares_of_the_highest_filled_state_percent": {"Br 4p": 80, "Sb 5s": 20, "the rest": 1}, "shares_of_the_lowest_empty_state_percent": {"Sb 5p": 60, "Br 4p": 27, "the rest": 12}}, "ground_state": {"method": "r²SCAN+rVV10", "program": "our DFT code", "energy_above_hull_meV_per_atom": 44, "magnetic_order": "none"}, "notes_on_the_results": {"notes": ["Part of Sb 5p lies far down, among the s bands, which pull its lower mark down to −12.7 eV, and can pull its centre too, which comes out at −4.27 eV, so neither is given as a value.", "The highest energy at which Rb 4p holds most of the states is −9.58 eV, and the next band begins 1.00 eV above that."]}, "run_times": {"this_property": ["Our DFT code, r²SCAN+rVV10 single point with density of states (9 atoms, 4×4×4 k-mesh, 648-point k-mesh for the density of states): 19 s on 16 vCPUs (Intel Xeon)."]}}